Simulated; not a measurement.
{"series": "Zn adatoms on faces of Ir", "what_changes": "the face", "about": "These values are gathered from the members' own records, and the series may have further members that aren't given here. A pair of members is compared in the methods that have both. The methods disagree on it if two put it in opposite orders, each by more than any stated margin, and it's otherwise too close to tell if one is within that margin. Signs are counted likewise. A percentage is null where the mean size is within the margin. Agreement between methods doesn't show that they're right.", "quantities": [{"quantity": "barrier for hopping, in the easiest direction, in eV", "methods_and_checks": ["Plane-wave PAW in the DFT code. Sites and paths were searched on a learned potential that was corrected to each member's first method, and were converged in every semilocal one, while any hybrid's values are single points. A barrier for hopping is the highest saddle on the lowest route that was found from the adatom's lowest site to a copy of it, less that site's energy. On flat faces, mostly of metals, r²SCAN+rVV10's barriers have a median error of 26% against 87 measurements, which misses our mark of 20%."], "members": [{"member": "Ir(100)", "r²SCAN+rVV10": 0.761, "PBEsol": 0.74, "RPBE": 0.585}, {"member": "Ir(110)", "note": "Its own record lists a doubt.", "PBEsol": 0.361, "r²SCAN+rVV10": 0.352, "RPBE": 0.27}, {"member": "Ir(111)", "r²SCAN+rVV10": 0.143, "PBEsol": 0.137, "RPBE": 0.104}], "agreement": {"margin": 0.02, "all methods": {"on_each_member's_sign": {"agree": 3, "disagree": 0}, "on_each_pair's_order": {"agree": 3, "disagree": 0}}, "PBEsol against r²SCAN+rVV10": {"on_each_member's_sign": {"agree": 3, "disagree": 0}, "on_each_pair's_order": {"agree": 3, "disagree": 0}, "mean_difference": -0.006, "mean_absolute_difference_as_percent_of_the_mean_size": 2.9, "mean_absolute_difference_in_changes_between_members_as_percent_of_their_mean_size": 4.9}, "RPBE against r²SCAN+rVV10": {"on_each_member's_sign": {"agree": 3, "disagree": 0}, "on_each_pair's_order": {"agree": 3, "disagree": 0}, "mean_difference": -0.099, "mean_absolute_difference_as_percent_of_the_mean_size": 23.6, "mean_absolute_difference_in_changes_between_members_as_percent_of_their_mean_size": 22.2}}}, {"quantity": "adsorption energy, in eV", "methods_and_checks": ["Plane-wave PAW in the DFT code. Sites and paths were searched on a learned potential that was corrected to each member's first method, and were converged in every semilocal one, while any hybrid's values are single points. An adsorption energy is from the clean slab and the free atom, and is negative where the atom binds. Against 26 measured adsorption energies of metal atoms, nearly all on metals, r²SCAN+rVV10's median error is 26% (0.53 eV; always guessing the measured median gives 15%), and it binds too strongly in 21. That misses our mark of 10%."], "members": [{"member": "Ir(100)", "r²SCAN+rVV10": -3.093, "PBEsol": -2.886, "RPBE": -2.002}, {"member": "Ir(110)", "note": "Its own record lists a doubt.", "PBEsol": -2.78, "r²SCAN+rVV10": -2.896, "RPBE": -1.845}, {"member": "Ir(111)", "r²SCAN+rVV10": -2.078, "PBEsol": -1.942, "RPBE": -1.177}], "agreement": {"margin": 0.02, "all methods": {"on_each_member's_sign": {"agree": 3, "disagree": 0}, "on_each_pair's_order": {"agree": 3, "disagree": 0}}, "PBEsol against r²SCAN+rVV10": {"on_each_member's_sign": {"agree": 3, "disagree": 0}, "on_each_pair's_order": {"agree": 3, "disagree": 0}, "mean_difference": 0.153, "mean_absolute_difference_as_percent_of_the_mean_size": 5.7, "mean_absolute_difference_in_changes_between_members_as_percent_of_their_mean_size": 9.0}, "RPBE against r²SCAN+rVV10": {"on_each_member's_sign": {"agree": 3, "disagree": 0}, "on_each_pair's_order": {"agree": 3, "disagree": 0}, "mean_difference": 1.01, "mean_absolute_difference_as_percent_of_the_mean_size": 37.7, "mean_absolute_difference_in_changes_between_members_as_percent_of_their_mean_size": 18.7}}}]}